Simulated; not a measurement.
{"formula": "PtAl4B", "space_group": "I4_1/amd", "property": "electric field gradients and quadrupole couplings", "method": {"name": "r²SCAN", "program": "dft", "known_error": "These runs use's own PAW data, which differ from the ground state's."}, "notes": ["The gradients are for atoms at rest. Vzz is the tensor's principal value of largest size. A coupling is the size of eQVzz/h, for the isotope's tabulated quadrupole moment Q (Stone, IAEA, INDC(NDS)-0833, 2021).", "Spin–orbit coupling is left out, which can move the gradients at and beside Pt. In our tests it moved some heavy elements' by next to nothing, and Bi's in Bi₂Se₃ by over half.", "We haven't compared a gradient at Pt with measurement, so the known error doesn't cover it."], "caution": "Some of these results are doubtful; see the notes after them.", "structure": {"origin_choice": 2, "cell": {"a": 5.676, "c": 11.27}, "sites": [["Pt", "4a", 0, 0.75, 0.125], ["Al", "16f", 0.2633, 0, 0], ["B", "4b", 0, 0.25, 0.375]], "relaxed_in": "r²SCAN", "starting_structure": "a guess, made by putting other elements into another crystal's structure, and relaxing or resizing it with learned potentials"}, "values": {"sites": {"Pt": {"Vzz_1e21_V_per_m2": 5.75, "asymmetry": 0.0, "Vzz_axis": "along c"}, "Al": {"Vzz_1e21_V_per_m2": 2.19, "asymmetry": 0.96, "isotope": "27Al", "quadrupole_coupling_size_MHz": 7.76, "highest_NQR_line_MHz": 2.07}, "B": {"Vzz_1e21_V_per_m2": 0.24, "asymmetry": 0.0, "isotope": "11B", "quadrupole_coupling_size_MHz": 0.233, "highest_NQR_line_MHz": 0.117}}}, "ground_state": {"method": "r²SCAN", "program": "dft", "energy_above_hull_meV_per_atom": 19, "magnetic_order": "none"}, "notes_on_the_results": {"notes": ["At Pt, a coarser mesh of k-points changes the gradient by 22%.", "By Löwdin's projections in the DFT code, Pt's d orbitals hold 9.01 electrons, and dxy + dx²−y² − (dxz + dyz)/2 − dz² is −0.04, with z along the axis of Vzz. These counts move charge from anions to cations, so they compare only between sites with like neighbours, and to about 0.03 electron. A positive imbalance makes Vzz more positive, but uneven p orbitals, which aren't counted, often outweigh it.", "The gradient at Pt is what is left of large parts that cancel.", "At Al and B, a coarser mesh of k-points may change the gradient by up to a quarter, or by 0.04 × 10²¹ V/m² where it is small.", "Where the asymmetry is near 1, Vzz's sign and axis say little."]}, "run_times": {"this_property": ["r²SCAN single point with electric field gradients (12 atoms, 1,024 k-points): 41 s on 4 vCPUs (Intel Xeon).", "r²SCAN single point with electric field gradients on a coarser k-mesh as a check (12 atoms, 600 k-points): 19 s on 4 vCPUs (Intel Xeon).", "r²SCAN single point (12 atoms, 600 k-points): 14 s on 4 vCPUs (AMD EPYC).", "Together these used 4.9 vCPU-minutes."]}}